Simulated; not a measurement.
{"formula": "SrCa2MgNi", "space_group": "P4/mmm", "property": "plasma frequency and Fermi velocity", "method": {"name": "r²SCAN", "program": "The DFT code and BoltzTraP2 26.3.1", "known_error": "In our tests on 28 metals, its plasma frequencies missed the measured ones by 13% in the median and were mostly too high, most of all in the magnets Fe and FeSn, at 1.7 and 2.6 times the measured."}, "notes": ["BoltzTraP2 interpolated the bands from 320 irreducible k-points. The sums over the Fermi surface are at 300 K, without spin–orbit coupling. The plasma frequency is Drude's, unscreened. All electrons are taken to have one mean free path λ, which isn't calculated. Correlations that make electrons heavier are left out.", "These are the figures of the magnetic order that is given, and can change much with that order.", "The remaining notes are on the crystal's structure and ground state.", "r²SCAN can give a metal moments that are too large, or that the real one lacks, and can choose the wrong order."], "structure": {"cell": {"a": 5.467, "c": 5.29}, "sites": [["Sr", "1a", 0, 0, 0], ["Ca", "2e", 0, 0.5, 0.5], ["Mg", "1c", 0.5, 0.5, 0], ["Ni", "1d", 0.5, 0.5, 0.5]], "relaxed_in": "r²SCAN", "starting_structure": "a calculated one from the Alexandria database"}, "values": {"plasma_frequency_eV": 3.27, "rms_fermi_velocity_1e5_m_per_s": 4.77, "resistivity_times_mean_free_path_1e-16_ohm_m2": 23.5, "lowest_plasma_frequency_eV": 3.17, "highest_plasma_frequency_eV": 3.45, "resistivity_times_mean_free_path_along_best_axis_1e-16_ohm_m2": 21.3, "resistivity_times_mean_free_path_along_worst_axis_1e-16_ohm_m2": 24.8, "spin_polarisation_of_current_percent": -2}, "ground_state": {"method": "r²SCAN", "program": "dft", "energy_above_hull_meV_per_atom": 97, "magnetic_order": "ferromagnetic"}, "notes_on_the_results": {"notes": ["The plasma frequency is 3.17 eV in the ab plane and 3.45 along c, with a root mean square of 3.27.", "The resistivity times λ is 24.8 × 10⁻¹⁶ Ω m² in the ab plane and 21.3 along c, with a harmonic mean of 23.5.", "The mean plasma frequency is 2.29 eV for the majority spin and 2.33 eV for the minority spin, which add in squares. In these sums the two spins have 0.26 and 0.31 states per eV and atom, with root-mean-square velocities of 4.92 and 4.64 × 10⁵ m/s. With one relaxation time, the current's spin polarisation is 2%, in favour of the minority spin."]}, "run_times": {"this_property": ["r²SCAN single point with band energies (5 atoms, 588 k-points, bands at 58 k-points, spin-polarised): 61 s on 4 vCPUs (Intel Xeon).", "r²SCAN single point with band energies, 4 runs (5 atoms, 588 k-points, spin-polarised): from 9 s (bands at 135 k-points) to 16 s (bands at 320 k-points) on 16 vCPUs (AMD EPYC), summing to 52 s.", "BoltzTraP2, band interpolation and Boltzmann transport, 3 runs (5 atoms, 10 bands): from 6 s (58 irreducible k-points) to 8 s (135 irreducible k-points) on 4 vCPUs (Intel Xeon), summing to 21 s.", "Together these used 19 vCPU-minutes."]}}